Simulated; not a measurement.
{"formula": "HgIn3Br3", "space_group": "R-3", "property": "orbital make-up of the electronic states", "method": {"name": "r²SCAN+rVV10, with Löwdin's projections of the states", "program": "our DFT code", "known_error": "In our tests on 61 crystals, our DFT code and VASP agreed within 0.05 eV on a centre and 1 point on a share nine times in ten, but another choice of orbitals often changes a share by 10 to 60% of itself, and typically moves a centre by 0.1 eV, or by 0.3 for an early metal's d and 0.7 for a metal's p."}, "notes": ["Our DFT code projects the states on free atoms' orbitals, made orthogonal by Löwdin's method, and our own script averages over energy, so counts and shares are approximate.", "A shell's centre is the mean energy of the middle 80% of its filled states, over all its element's atoms, and its marks are the means around their 10% and 90% points. Its count includes its share of the bonds, so a formally empty shell has one too.", "Energies are from the valence-band top, and states are counted down to −17 eV. A shell may have gaps between its marks, so its centre is a mean and needn't be a level. Weight in a distant band can pull a mark far out, and the centre too.", "The shares of the highest filled and the lowest empty state are means over any states that are degenerate with them. Those within 0.3 eV can differ, since a flatter band nearby can outweigh that state.", "The rest of the states lies in shells that aren't named, such as most elements' outer s, or in no orbital, as between the atoms. Most metals' empty p shells aren't projected on, so their neighbours' counts and shares take in part of that weight.", "These states are calculated without spin–orbit coupling, which would split Br 4p, Hg 5d and In 5p."], "caution": "The crystal's structure or ground state is in some doubt; see the notes after the results.", "structure": {"cell": {"a": 9.254, "c": 18.402}, "sites": [["Hg", "6c", 0, 0, 0.1634], ["In", "18f", 0.0236, 0.3192, 0.7609], ["Br", "18f", 0.0116, 0.2528, 0.5982]], "relaxed_in": "r²SCAN+rVV10", "starting_structure": "a calculated one from the Alexandria database"}, "values": {"filled_shells": {"Hg 5d": {"electrons_per_atom": 9.9, "centre_eV": -7.06, "lower_mark_eV": -7.3, "upper_mark_eV": -6.8}, "In 5s": {"electrons_per_atom": 1.8, "centre_eV": -3.7, "lower_mark_eV": -6.7, "upper_mark_eV": -1.0}, "In 5p": {"electrons_per_atom": 1.2, "centre_eV": null, "lower_mark_eV": null, "upper_mark_eV": -1.6}, "Br 4p": {"electrons_per_atom": 5.3, "centre_eV": -3.5, "lower_mark_eV": -5.4, "upper_mark_eV": -1.9}}, "shares_within_0.3_eV_of_the_valence_band_top_percent": {"In 5s": 47, "Br 4p": 19, "In 5p": 8, "the rest": 25}, "shares_within_0.3_eV_of_the_conduction_band_bottom_percent": {"In 5p": 74, "Br 4p": 8, "In 5s": 2, "the rest": 16}, "shares_of_the_highest_filled_state_percent": {"In 5s": 52, "Br 4p": 18, "In 5p": 5, "the rest": 25}, "shares_of_the_lowest_empty_state_percent": {"In 5p": 78, "Br 4p": 5, "In 5s": 1, "the rest": 16}}, "ground_state": {"method": "r²SCAN+rVV10", "program": "our DFT code", "energy_above_hull_meV_per_atom": 60, "magnetic_order": "none"}, "notes_on_the_results": {"notes": ["Part of In 5p lies far down, among the s bands, which pull its lower mark down to −14.0 eV, and can pull its centre too, which comes out at −4.84 eV, so neither is given as a value.", "The remaining notes are on the crystal's structure and ground state.", "At its size, the gap in r²SCAN+rVV10 is typically 20 to 40% too narrow, by our tests, and can be under half the real one."]}, "run_times": {"this_property": ["Our DFT code, r²SCAN+rVV10 single point with density of states (14 atoms, 4×4×4 k-mesh, 8×8×8 k-mesh for the density of states): 47 s on 16 vCPUs (Intel Xeon)."]}}